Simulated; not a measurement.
{"formula": "K2HgSnTe4", "space_group": "I-42m", "property": "Mössbauer parameters", "of": {"nucleus": "119Sn"}, "method": {"name": "r²SCAN+rVV10", "program": "dft", "known_error": "In our tests its isomer shifts missed 27 measured ones by 0.12 mm/s on average, and its splittings were typically a quarter off, and too large for tin(II)."}, "notes": ["The parameters are for atoms at rest. Velocities are for the γ ray of 23.87 keV. The splitting has the sign of eQVzz, for the excited level's tabulated quadrupole moment Q of −132 mb (Stone, IAEA, INDC(NDS)-0833, 2021).", "The isomer shift is against CaSnO₃ or SnO₂, from the density at the nucleus by a straight line that is fitted to the measured shifts of 27 sites. How well it ranks similar crystals hasn't been tested.", "Spin–orbit coupling is left out, which can move the gradients at and beside Hg, Sn and Te. In our tests it moved some heavy elements' by next to nothing, and Bi's in Bi₂Se₃ by over half.", "The remaining notes are on the crystal's structure and ground state.", "Without spin–orbit coupling, a narrow gap in r²SCAN+rVV10 of a compound of Sb, Te, Hg or Tl can be too wide as well as too narrow.", "With spin–orbit coupling a gap in r²SCAN+rVV10 is usually too narrow, so it needn't be nearer the real one than the gap without."], "values": {"sites": {"Sn": {"isomer_shift_mm_per_s": 1.86, "quadrupole_splitting_mm_per_s": 0.08, "Vzz_1e21_V_per_m2": -0.95, "asymmetry": 0, "Vzz_axis": "along c"}}}, "structure": {"cell": {"a": 8.576, "c": 7.343}, "sites": [["K", "4c", 0, 0.5, 0], ["Hg", "2a", 0, 0, 0], ["Sn", "2b", 0, 0, 0.5], ["Te", "8i", 0.1781, 0.1781, 0.2616]], "relaxed_in": "r²SCAN+rVV10", "starting_structure": "a calculated one from the Materials Project"}, "ground_state": {"method": "r²SCAN+rVV10", "program": "dft", "energy_above_hull_meV_per_atom": 0, "magnetic_order": "none"}, "notes_on_the_results": {"notes": ["By Löwdin's projections, Sn's valence shell holds 1.38 s and 2.28 p electrons, of which the p orbital along the axis of Vzz holds 0.76 electrons, and the two across it 0.76 each on average. These counts move charge from anions to cations, so they compare only between sites with like neighbours, and to about 0.03 electron. In our tests an imbalance of under 0.2 electron followed the gradient poorly. In a few test crystals an s electron was worth about +3.6 mm/s of shift, and a p electron −0.4."]}, "run_times": {"this_property": ["r²SCAN+rVV10 single point with electric field gradients (8 atoms, 144 k-points): 26 s on 4 vCPUs (Intel Xeon).", "r²SCAN+rVV10 single point (8 atoms, 144 k-points): 39 s on 4 vCPUs (Intel Xeon).", "Together these used 4.3 vCPU-minutes."]}}